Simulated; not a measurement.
{"formula": "Ti9In3O2", "space_group": "C2", "property": "relaxed structure and formation energy", "method": {"name": "r²SCAN", "program": "dft", "known_error": "On alloys and other crystals with few anions or none in our tests, it missed measured formation enthalpies by 0.05 eV per atom and volumes by 1.5% on average. Its competing phases and elements may have used any of our builds. Put on one zero, their energies agreed within 0.13 meV per atom in nine of ten, but about one magnetic run in fifty ended in another state."}, "notes": ["A learned potential took the relaxation's first steps, and DFT finished it. No distortion of lower symmetry was looked for, except any that an order of spins or orbitals brings, so the crystal may be unstable against one.", "The hull is built from a list of measured and predicted phases of these elements, in the same method. Most of those were relaxed by a learned potential and then loosely by DFT, which in a few left the potential's cell as it was.", "In our tests the cohesive energies of 22 transition metals missed by 0.4 eV per atom on average, and a compound carries its elements' errors in proportion.", "The states at the Fermi level are averaged over about 0.1 eV.", "A label such as Ti1 counts that element's sites, in the structure's order.", "The crystal's structure is within 0.1 Å of space group C2/m.", "The formation energy is relative to ω-Ti (lower in r²SCAN than its usual form), tetragonal In and O₂ molecules.", "Our list of phases has no other structure of this formula, so none was compared.", "r²SCAN can give a metal moments that are too large, or that the real one lacks, and can choose the wrong order."], "caution": "Some of these results are doubtful; see the notes after them.", "values": {"formation_energy_eV_per_atom": -0.968, "energy_above_hull_meV_per_atom": 37, "cohesive_energy_eV_per_atom": 4.9, "band_gap_eV": 0.0, "states_at_fermi_level_per_eV_per_atom": 0.51, "unenhanced_sommerfeld_coefficient_mJ_per_K2_per_mol_of_atoms": 1.2, "density_g_per_cm3": 6.1, "volume_Å3_per_atom": 15.68, "magnetic_order": "antiferromagnetic", "kind_of_order_is_decided_in_this_method": true, "net_moment_μB_per_formula_unit": 0.0, "dimensions_of_bonding": 3, "is_polar": false, "nearest_neighbours_Å": {"Ti–O": 2.1, "Ti–In": 2.87}, "neighbours": {"Ti1 and Ti5": "2 O at 2.10 to 2.14 Å (178 to 179° apart), 4 In at 2.88 to 3.00 Å and 8 Ti at 2.90 to 3.10 Å", "Ti2, Ti3 and Ti4": "1 O at 2.13 to 2.16 Å, 8 Ti at 2.71 to 3.10 Å and 4 In at 2.87 to 3.01 Å", "In1 and In2": "12 Ti at 2.87 to 3.01 Å [cuboctahedron]", "O": "6 Ti at 2.10 to 2.16 Å [OTi₆ octahedron, angles 87 to 93°]"}, "lowest_mixture_of_other_formulas": [{"formula": "Ti6In2O", "space_group": "C2/m", "share_of_atoms": 0.643, "formation_energy_eV_per_atom": -0.842, "structure_is_from": "OQMD"}, {"formula": "Ti2O", "space_group": "Pnnm", "share_of_atoms": 0.214, "formation_energy_eV_per_atom": -1.986, "structure_is_by_analogy": true}, {"formula": "TiIn", "space_group": "P4/mmm", "share_of_atoms": 0.143, "formation_energy_eV_per_atom": -0.263, "structure_is_from": "the Materials Project"}], "energy_above_that_mixture_meV_per_atom": 37}, "structure": {"cell": {"a": 10.447, "b": 5.799, "c": 7.258, "beta": 92.86}, "sites": [["Ti", "2a", 0, 0, 0], ["Ti", "4c", 0.0794, 0.7409, 0.6572], ["Ti", "4c", 0.0797, 0.2738, 0.6571], ["Ti", "4c", 0.1672, 0.5079, 0.3256], ["Ti", "4c", 0.2491, 0.7551, 0.9998], ["In", "2a", 0, 0.5032, 0], ["In", "4c", 0.1675, 0.0069, 0.3354], ["O", "4c", 0.1606, 0.0064, 0.8284]], "relaxed_in": "r²SCAN", "before_relaxation": {"source": "a calculated one from the Alexandria database", "space_group": "P-3m1", "cell": {"a": 5.916, "c": 7.291}, "sites": [["Ti", "3e", 0.5, 0, 0], ["Ti", "6i", 0.1604, 0.8396, 0.3414], ["In", "1a", 0, 0, 0], ["In", "2d", "1/3", "2/3", 0.6661], ["O", "2d", "1/3", "2/3", 0.17]]}}, "notes_on_the_results": {"notes": ["In a separate calculation of its elastic constants at 0 K, a strain lowered the structure's energy, so it came out mechanically unstable. These values are for it undistorted.", "The crystal's relaxation began in space group P-3m1 with 14 atoms in the primitive cell, and didn't keep that symmetry.", "Against the structure on which the magnetic orders were first compared, the lowest one's relaxation strains the crystal by up to 3.9% and shifts atoms by up to 0.13 Å."]}, "run_times": {"relaxation_and_ground_state": ["The learned potential PET-MAD, first guess at the structure, which DFT may not use (14 atoms): 16 s on 4 vCPUs (Intel Xeon).", "r²SCAN single point, 10 runs: from 4 s (14 atoms, 144 k-points, light settings) to 8.4 min (28 atoms, 72 k-points, spin-polarised, light settings) on 4 vCPUs, summing to 24 min.", "r²SCAN single point, 3 runs (spin-polarised): from 15 s to 46 s (both of those: 28 atoms, 72 k-points, light settings) on 16 vCPUs (AMD EPYC), summing to 77 s.", "r²SCAN relaxation, 5 runs (spin-polarised): from 19 s (14 atoms, 240 k-points, 7 steps) to 2.5 min (28 atoms, 210 k-points, 5 steps) on 16 vCPUs (AMD EPYC), summing to 5.6 min.", "r²SCAN relaxation, 3 runs (28 atoms, spin-polarised): from 6 s (210 k-points, 3 steps) to 9 s (90 k-points, 10 steps) on one H100 GPU, summing to 23 s.", "r²SCAN single point (28 atoms, 72 k-points, spin-polarised, light settings): 1.7 min on 16 vCPUs (Intel Xeon).", "r²SCAN single point with band energies (28 atoms, 210 k-points, bands at 176 k-points, spin-polarised): 3.2 min on 16 vCPUs (AMD EPYC).", "Together these used 4.8 vCPU-hours and 23 s of an H100."]}}